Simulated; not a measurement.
{"formula": "HfZr5", "space_group": "Cmmm", "property": "Bader charges", "method": {"name": "r²SCAN, with Bader's analysis of an all-electron density by linearised augmented plane waves (LAPW), on the structure that was relaxed by PAW", "program": "The DFT code, after a first analysis in the DFT code", "known_error": "LAPW is used since a first analysis by PAW showed a very flat density between the atoms. There a small change of the density can create, remove or multiply the electrons outside the atoms, and the DFT code warns that even a small error or strain can change an atom's charge by over 1 e. We give no figure for LAPW's own error, and these values are for one functional, one volume and one k-mesh, and for its default basis. A larger basis can still change or remove a faint maximum."}, "notes": ["Sites are numbered by element in the order of the structure's list, and are given only where an element's atoms differ by 0.05 e or more.", "A Bader charge is not an oxidation state: in a salt it's usually smaller, and in an alloy it also counts how the atoms share the space.", "Our own script averages the atoms' charges, and gives any maximum of the density on a bond between two like atoms of a non-metal or metalloid to those atoms.", "Electrons between the atoms, as in an electride, count as an atom's unless the density has a maximum there.", "The values leave out spin–orbit coupling."], "structure": {"cell": {"a": 4.526, "b": 13.575, "c": 4.524}, "sites": [["Hf", "2a", 0, 0, 0], ["Zr", "2c", 0.5, 0, 0.5], ["Zr", "4i", 0, 0.335, 0], ["Zr", "4j", 0, 0.165, 0.5]], "relaxed_in": "r²SCAN", "starting_structure": "a calculated one from the Alexandria database"}, "values": {"mean_charges_e": {"Hf": -0.6, "Zr": 0.12}, "charges_of_unlike_sites_e": {"Zr1": 0.22, "Zr2": 0.1, "Zr3": 0.1}, "mean_basin_volumes_Å3": {"Hf": 26.7, "Zr": 22.4}, "electrons_outside_the_atoms_per_formula_unit": 0.02}, "ground_state": {"method": "r²SCAN", "program": "dft", "energy_above_hull_meV_per_atom": 87, "magnetic_order": "none"}, "notes_on_the_results": {"notes": ["The density has maxima away from the nuclei, whose 0.02 electrons per formula unit belong to no atom.", "Those maxima are faint: on the way to a nearby nucleus the density falls by at most 0.0058%. The charges of a formula unit's atoms add up to the electrons outside the atoms, and so depend on them too.", "A run by PAW on the same build, with a cutoff of 700 eV, has 0.02 electrons per formula unit outside the atoms, and the same charges within 0.02 e.", "The remaining notes are on the crystal's structure and ground state.", "Another structure of this formula, one from our own calculations in space group Pmmm, lies 87 meV per atom below the crystal."]}, "run_times": {"this_property": ["r²SCAN single point with Bader charges (6 atoms, 648 k-points): 34 s on 4 vCPUs (Intel Xeon).", "r²SCAN all-electron LAPW single point with Bader charges (6 atoms, 648 k-points): 83 s on 4 vCPUs (Intel Xeon).", "r²SCAN single point with Bader charges (6 atoms, 648 k-points, 700 eV cutoff): 24 s on 4 vCPUs (Intel Xeon).", "Together these used 9.4 vCPU-minutes."]}}